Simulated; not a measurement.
{"formula": "PdPt6Cu5", "space_group": "P2/m", "property": "plasma frequency and Fermi velocity", "method": {"name": "r²SCAN", "program": "The DFT code and BoltzTraP2 26.3.1", "known_error": "In our tests on 28 metals, its plasma frequencies missed the measured ones by 13% in the median and were mostly too high, most of all in the magnets Fe and FeSn, at 1.7 and 2.6 times the measured."}, "notes": ["BoltzTraP2 interpolated the bands from 7026 irreducible k-points. The sums over the Fermi surface are at 300 K, without spin–orbit coupling. The plasma frequency is Drude's, unscreened. All electrons are taken to have one mean free path λ, which isn't calculated. Correlations that make electrons heavier are left out."], "structure": {"cell": {"a": 4.612, "b": 5.449, "c": 6.596, "beta": 92.13}, "sites": [["Pd", "1a", 0, 0, 0], ["Pt", "2j", 0.5, 0.2546, 0], ["Pt", "4o", 0.1764, 0.2519, 0.3391], ["Cu", "1b", 0, 0.5, 0], ["Cu", "2m", 0.3288, 0, 0.6673], ["Cu", "2n", 0.3261, 0.5, 0.6684]], "relaxed_in": "r²SCAN", "starting_structure": "a calculated one from the Alexandria database"}, "values": {"plasma_frequency_eV": 4.97, "rms_fermi_velocity_1e5_m_per_s": 3.86, "resistivity_times_mean_free_path_1e-16_ohm_m2": 9.07, "lowest_plasma_frequency_eV": 4.06, "highest_plasma_frequency_eV": 5.64, "resistivity_times_mean_free_path_along_best_axis_1e-16_ohm_m2": 7.37, "resistivity_times_mean_free_path_along_worst_axis_1e-16_ohm_m2": 12.9}, "ground_state": {"method": "r²SCAN", "program": "dft", "energy_above_hull_meV_per_atom": 35, "magnetic_order": "none"}, "notes_on_the_results": {"notes": ["The plasma frequency is 5.64 eV along [10−1], 5.08 along b and 4.06 at 21° from [101], with a root mean square of 4.97. On their own k-mesh, these sums have 0.88 states per eV and atom at the Fermi level.", "The resistivity times λ is 7.37 × 10⁻¹⁶ Ω m² along [10−1], 8.52 along b and 12.9 at 20° from [101], with a harmonic mean of 9.07."]}, "run_times": {"this_property": ["r²SCAN single point with band energies, 23 runs (12 atoms, 288 k-points): from 12 s (bands at 126 k-points) to 53 s (bands at 320 k-points) on 16 vCPUs, summing to 9.6 min.", "BoltzTraP2, band interpolation and Boltzmann transport, 4 runs (12 atoms, 14 bands): from 7 s (126 irreducible k-points) to 41 s (2,538 irreducible k-points) on 4 vCPUs (AMD EPYC), summing to 67 s.", "BoltzTraP2, band interpolation and Boltzmann transport (12 atoms, 14 bands, 7,026 irreducible k-points): 2.7 min on 32 vCPUs (AMD EPYC).", "Together these used 4.1 vCPU-hours."]}}